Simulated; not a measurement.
{"formula": "YCoSi3", "space_group": "Cmmm", "property": "relaxed structure and formation energy", "method": {"name": "r²SCAN", "program": "dft", "known_error": "On alloys and other crystals with few anions or none in our tests, it missed measured formation enthalpies by 0.05 eV per atom and volumes by 1.5% on average. Its competing phases and elements may have used any of our builds. Put on one zero, their energies agreed within 0.13 meV per atom in nine of ten, but about one magnetic run in fifty ended in another state."}, "notes": ["A learned potential took the relaxation's first steps, and DFT finished it. No distortion of lower symmetry was looked for, except any that an order of spins or orbitals brings, so the crystal may be unstable against one.", "The hull is built from a list of measured and predicted phases of these elements, in the same method. Most of those were relaxed by a learned potential and then loosely by DFT, which in a few left the potential's cell as it was.", "In our tests the cohesive energies of 22 transition metals missed by 0.4 eV per atom on average, and a compound carries its elements' errors in proportion.", "The states at the Fermi level are averaged over about 0.1 eV.", "A label such as Si1 counts that element's sites, in the structure's order.", "The formation energy is relative to hcp Y (ferromagnetic in r²SCAN, unlike the real metal; the moments lower that metal by about 40 meV per Y atom), ferromagnetic fcc Co (lower in r²SCAN than its usual form) and diamond Si.", "r²SCAN puts the magnetic metals Cr, Fe and Co too low in energy beside many of their compounds, so one that has been made can seem unstable, most of all where that element is among its competing phases. In our tests, the formation energies of CoSb, Co₂P, Zr₂Co, HfCo₂, FeGe, FeSi and Cr₃Si lay about 0.1 to 0.2 eV per atom above measured ones, but those of Pt's alloys with Cr or Fe (CrPt₃, FePt, FePt₃ and Fe₃Pt) lay about as far below."], "values": {"formation_energy_eV_per_atom": -0.617, "energy_above_hull_meV_per_atom": 9, "cohesive_energy_eV_per_atom": 5.19, "band_gap_eV": 0.0, "states_at_fermi_level_per_eV_per_atom": 0.51, "unenhanced_sommerfeld_coefficient_mJ_per_K2_per_mol_of_atoms": 1.19, "density_g_per_cm3": 4.74, "volume_Å3_per_atom": 16.25, "magnetic_order": "none", "dimensions_of_bonding": 3, "is_polar": false, "nearest_neighbours_Å": {"Co–Si": 2.24, "Y–Si": 2.95}, "neighbours": {"Y": "10 Si at 2.95 to 3.13 Å and 4 Co at 3.06 Å", "Co": "5 Si (3 at 2.24 and 2 at 2.26 Å) and 4 Y at 3.06 Å", "Si1": "2 Co at 2.26 Å, 1 Si at 2.36 Å and 2 Y at 3.06 Å [4 more Si at 2.79 Å]", "Si2": "2 Co at 2.24 Å, 1 Si at 2.36 Å and 2 Y at 3.08 Å [4 more Si at 2.79 Å]", "Si3": "1 Co at 2.24 Å, 2 Si at 2.44 Å and 6 Y (4 at 2.95 and 2 at 3.13 Å)"}, "shortest_distances_of_other_pairs_Å": {"Y–Y": 3.92, "Co–Co": 3.92}, "lowest_mixture_of_other_formulas": [{"formula": "YCo3Si6", "space_group": "P-3m1", "share_of_atoms": 0.6, "formation_energy_eV_per_atom": -0.557, "structure_is_from": "our own calculations"}, {"formula": "Y3Si5", "space_group": "P-62c", "share_of_atoms": 0.32, "formation_energy_eV_per_atom": -0.725, "structure_is_from": "our own calculations"}, {"formula": "YCoSi2", "space_group": "Cmcm", "share_of_atoms": 0.08, "formation_energy_eV_per_atom": -0.749, "structure_is_from": "the Materials Project"}], "energy_above_that_mixture_meV_per_atom": 9}, "structure": {"cell": {"a": 3.921, "b": 20.921, "c": 3.962}, "sites": [["Y", "4i", 0, 0.1689, 0], ["Co", "4j", 0, 0.3915, 0.5], ["Si", "4i", 0, 0.4436, 0], ["Si", "4j", 0, 0.0565, 0.5], ["Si", "4j", 0, 0.2846, 0.5]], "relaxed_in": "r²SCAN", "before_relaxation": {"source": "a calculated one from the Open Quantum Materials Database", "space_group": "Cmmm", "cell": {"a": 3.932, "b": 21.034, "c": 3.972}, "sites": [["Y", "4i", 0, 0.1691, 0], ["Co", "4j", 0, 0.3913, 0.5], ["Si", "4i", 0, 0.4437, 0], ["Si", "4j", 0, 0.0563, 0.5], ["Si", "4j", 0, 0.2844, 0.5]]}}, "notes_on_the_results": {"notes": ["Another structure of this formula, one built by analogy with a form of TbCoSi₃, in space group I4mm, lies 1 meV per atom below the crystal, which counts as a tie, and its volume is about 5% smaller.", "The relaxed crystal is itself among the listed phases, one built by analogy.", "No lower state came from starting with parallel or opposed spins. The first, coarse run had moments, which died in the relaxation."]}, "run_times": {"relaxation_and_ground_state": ["The learned potential PET-OMat, first guess at the structure, which DFT may not use (10 atoms): 8 s on 4 vCPUs (AMD EPYC).", "r²SCAN single point, 10 runs (10 atoms): from 9 s (200 k-points, light settings) to 60 s (243 k-points, spin-polarised, light settings) on 4 vCPUs (AMD EPYC), summing to 3.2 min.", "r²SCAN single point, 4 runs (20 atoms, spin-polarised, light settings): from 12 s (100 k-points) to 31 s (135 k-points) on 16 vCPUs (AMD EPYC), summing to 88 s.", "r²SCAN relaxation, 3 runs (10 atoms): from 12 s (560 k-points, 4 steps) to 20 s (240 k-points, spin-polarised, 6 steps) on 16 vCPUs (AMD EPYC), summing to 51 s.", "r²SCAN single point with band energies (10 atoms, 280 k-points, bands at 270 k-points): 11 s on 16 vCPUs (AMD EPYC).", "Together these used 53 vCPU-minutes."]}}